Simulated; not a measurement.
{"formula": "BaMg(CO3)2", "space_group": "R-3c", "property": "point defect", "of": {"defect": "O vacancy"}, "method": {"name": "r²SCAN supercell at one k-point, searched from several starting structures in PBEsol, corrected for its size, and set against HSE06's band edges", "program": "VASP 6.6.1, with our DFT code for the band edges and the permittivity, and pydefect 0.10.1 for the correction", "known_error": "Seven anion vacancies' levels were 0.6 eV from measured ones on average; formation energies were 0.5 eV off for Schottky and Frenkel pairs, nearly all in halides, and a like calculation of neutral oxygen vacancies was 0.8 eV off."}, "notes": ["Charges from +2 to −2 were calculated, in a supercell of 80 atoms whose images lie 10.0 Å apart. There, at one mean-value k-point, away from Γ, VASP relaxed ten defect structures with PBEsol, and then, with r²SCAN, the best at each charge that the defect held. A relaxation stops, often at its first step in the second functional, once it is predicted to gain under 4 meV more in the first or 8 meV in the second, and that gain is counted. One that runs out of steps may have up to 50 meV left. The size correction (after Kumagai and Oba) uses a static permittivity of 8.6 to 13.8 by axis.", "The remaining notes are on the crystal's structure and ground state.", "The gap in r²SCAN is typically 20 to 30% too narrow, by our tests."], "caution": "Some of these results are doubtful; see the notes after them.", "values": {"host_band_gap_eV": 6.28, "stable_charges": [2, 0, -1, -2], "transition_levels": [{"charges": "+2/0", "above_valence_band_eV": 2.68, "below_conduction_band_eV": 3.6}, {"charges": "0/-1", "above_valence_band_eV": 5.29, "below_conduction_band_eV": 0.99}, {"charges": "-1/-2", "above_valence_band_eV": 6.2, "below_conduction_band_eV": 0.08}], "formation_energy_with_fermi_level_at_valence_band_top_eV": {"+2": -3.06, "+1": -0.21, "0": 2.31, "-1": 7.59, "-2": 13.79}, "formation_energy_with_fermi_level_in_mid_gap_eV": 2.31, "growth_for_these_energies": {"favours_the_defect": "most", "chemical_potentials_from_elements_at_0_K_eV": {"O": -2.55}, "in_equilibrium_with": ["elemental C", "solid MgCO₃ from the Materials Project", "solid MgO from the Materials Project"]}, "opposite_growth": {"chemical_potentials_from_elements_at_0_K_eV": {"O": -1.1}, "in_equilibrium_with": ["O₂ gas at 1000 K and 1 bar"], "adds_to_formation_energy_eV": 1.45}, "unpaired_electrons": {"+2": 0, "0": 0, "-1": 1, "-2": 0}}, "structure": {"cell": {"a": 5.025, "c": 33.491}, "sites": [["Ba", "6a", 0, 0, 0.25], ["Mg", "6b", 0, 0, 0], ["C", "12c", 0, 0, 0.1306], ["O", "36f", 0.0418, 0.482, 0.2962]], "relaxed_in": "r²SCAN", "starting_structure": "a calculated one from the Materials Project"}, "ground_state": {"method": "r²SCAN", "program": "our DFT code", "energy_above_hull_meV_per_atom": 1, "magnetic_order": "none"}, "notes_on_the_results": {"notes": ["Aligned by the mean electrostatic potential, HSE06's valence-band top lies 0.90 eV below r²SCAN's, and its conduction-band bottom 0.44 eV above r²SCAN's, whose gap is 4.94 eV with the supercell's settings. Unless it is said below, a deep level stays put while those edges move, so its depth changes by that edge's shift.", "The level (+2/0) takes more than one electron at once (negative U), and there the charge +1 lies 0.17 eV higher.", "At a charge of +2, one C atom nearby moves 1.1 Å away from the site, and then has 3 O at 1.24 to 1.44 Å. At a charge of 0, its nearest C (at first 1.28 Å away) moves about 0.3 Å inwards. At a charge of −1, with one unpaired electron and 58% of the atoms' spin on one C, its nearest C (at first 1.28 Å away) moves about 0.25 Å inwards. At a charge of −2, its nearest C (at first 1.28 Å away) moves about 0.15 Å inwards.", "At a charge of +2 the defect can capture an electron from the conduction-band bottom, which frees 3.43 eV. Its luminescence isn't settled, since with the atoms held the charge of +1 didn't stay on the defect, so these numbers are only for information. The atoms then move, by 7.6 amu^½ Å in mass-weighted distance, and give 2.90 eV to phonons, so the emission peaks at 0.52 eV. Of that relaxation, 0.34 eV is the correction for the cell's size, mostly for the ions' polarisation beyond it. The motion and its forces are only those within the cell. By the forces that set off that motion, the phonons' mean energy is 43 meV, and so the Huang–Rhys factor is 67. That makes the band 0.84 eV wide at half its height in the cold, and 1.01 eV at 300 K. The two states' parabolas cross 0.02 eV up, which is the classical barrier to capture without light. Any error in HSE06's gap passes into these energies. This capture is at the level (+2/+1), 2.85 eV above the valence-band top and 3.43 eV below the conduction-band bottom. That isn't among the levels above, since the state at a charge of +1 misses being stable by 0.17 eV where it comes nearest. In that state, with one unpaired electron and 94% of the atoms' spin on one C and two O, its nearest C (at first 1.28 Å away) moves about 0.05 Å outwards.", "That near the conduction-band bottom, and at so high a charge, (−1/−2) may not lie in the gap at all, given the error of the correction for the cell's size.", "O₂ is taken as no richer than at 1000 K and 1 bar, and all else is at 0 K. With the Fermi level less than 1.53 eV above the valence-band top its energy is below zero, so it would form until it had pushed the Fermi level back.", "The level (−1/−2) lies inside r²SCAN's own conduction band, and would leave the gap if it moved with that edge to HSE06's. By this method, the last electron at a charge of −1 and −2 is bound hardly more deeply, if at all, than one that traps itself in the perfect crystal, which gains 1.67 eV with its self-interaction avoided. So it may belong or pass to the host, and those charges may not be stable. Only the nearest neighbours are listed, so longer bonds may be left out. HSE06 often makes so wide a gap too narrow, by a few tenths of an eV or, in the widest, by over 2 eV, so levels may lie further from one edge or both than is given, and one just inside the true gap may be missed. The edges' error also passes into the formation energies of charged states, and of those with a shallow or localised carrier."]}, "run_times": {"this_property": ["Our DFT code, r²SCAN single point (20 atoms, 49 k-points): 8 s on 4 vCPUs (AMD EPYC).", "Our DFT code, HSE06 single point (20 atoms, 25 k-points): 23 s on 16 vCPUs (AMD EPYC).", "Our DFT code, r²SCAN single point with band energies (20 atoms, 100 k-points, bands at 4 k-points): 11 s on 4 vCPUs (AMD EPYC).", "Our DFT code, r²SCAN DFPT Γ-point phonons, permittivity and Born charges with their ground state (20 atoms, 49 k-points, further k-points of its own for the field's response): 29 s on 16 vCPUs (AMD EPYC).", "pydefect, finite-size charge corrections, 14 runs: 2 to 4 s each on 4 vCPUs, summing to 36 s.", "Its runs, timed or not, include those on the perfect crystal, and any on an element, but not those behind its hull of competing phases."]}}